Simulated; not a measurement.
{"material": "amorphous Zr₀.₉Dy₀.₁O₁.₉₅ on GaN", "family": "amorphous insulators on GaN and silicon carbide", "design": {"channel": "GaN", "host": "Zr", "guest": "Dy", "share": 0.1, "nitrogen": 0}, "what": "one cell of amorphous Zr₀.₉Dy₀.₁O₁.₉₅", "formula": "Dy4Zr31O68", "method": "Quenched from the melt with the learned potential PET-MAD, which also gave the vibrations, and relaxed with its cell in r²SCAN (our DFT code). The gap with vibrations is from one snapshot, so its difference from the gap at rest is noisy. A gap is at Γ. It passes over one filled level for every 20 anions, and up to as many empty ones that are spread over fewer than ten atoms. The optical permittivity is from r²SCAN in VASP.", "check_against_measurements": {"summary": "Barriers for holes were compared with 18 photoemission values from three groups, mostly of simple oxides on GaN. A change of insulator within one group's values was 0.63 eV off, against 1.03 eV for predicting no change, but among the metal oxides alone it was hardly better than predicting no change. Barriers for electrons failed the same check (1.6 eV off, no better than no change), and oxynitrides, the interface's own dipole and the other properties are unchecked.", "properties": {"barrier for holes": {"bar": "missed, with an error in a change of 0.63 eV, where 0.5 was allowed and predicting no change gives 1.03", "least_change_taken_as_resolved": "0.65 eV"}}, "failed": {"barrier for electrons": "an error in a change of 1.63 eV, against a bar of 0.50 and 1.60 for predicting no change"}}, "known_limit": "Against 12 measured cases on GaN and SiC, ten of this method's conduction edges were within about 0.8 eV, as often high as low. MgO's was about 3 eV too low, and that of an oxide of Al and Ti 1.5 eV too high. So a change in the barrier for electrons between insulators was no better than predicting none. Where our DFT code holds a lanthanide's 4f shell in the core, it uses pslibrary's PAW files with an added f projector. That projector was set by agreement with VASP, so a repeat in VASP isn't wholly independent.", "caveats": ["The learned potential treated Dy as Y. DFT has Dy with its 4f shell in the core, so the edges leave out any 4f levels.", "By our own rule, a cell is partly crystallised if its cations' strongest Bragg peak is over half a perfect crystal's. Glassy ones have 0.15 to 0.4 of it, and some lie between.", "The hybrid's gaps of these glasses can miss those of real films by about 2 eV either way. Silica's is 9.9 eV against a measured 8.9 (Afanas'ev and Stesmans, 2000), and MgO's barriers on GaN are 2.3 eV for holes and 0.1 for electrons, against a measured 1.2 and 2.8 (Supardan and colleagues, 2019)."], "quench_ps": 13.8, "partly_crystallised": false, "density_g_cm3": 5.48, "optical_permittivity_zz": 4.447, "gap_ev": {"r2scan": 4.167, "hse06": 5.253, "dielectric_dependent_pbe0": 5.78, "dielectric_dependent_pbe0_with_vibrations": 5.451}, "cations": {"Dy": {"anions_around": 6.75, "median_bond_angstrom": 2.334}, "Zr": {"anions_around": 6.387, "median_bond_angstrom": 2.116}}, "largest_force_left_ev_angstrom": 0.039, "structure_from_learned_potential": {"lattice_angstrom": [[11.161, 0.0, 0.0], [0.0, 11.161, 0.0], [0.0, 0.0, 11.161]], "sites_fractional": [["O", 0.7528, 0.619, 0.9636], ["O", 0.0926, 0.5301, 0.9275], ["O", 0.7873, 0.5886, 0.5596], ["Zr", 0.0869, 0.2725, 1.0], ["O", 0.738, 0.3366, 0.3665], ["O", 0.8278, 0.83, 0.4462], ["Zr", 0.7744, 0.7523, 0.0992], ["O", 0.3146, 0.7464, 0.4636], ["O", 0.9265, 0.314, 0.9001], ["Zr", 0.5196, 0.8883, 0.2999], ["O", 0.9349, 0.2555, 0.5206], ["O", 0.0827, 0.1435, 0.6621], ["O", 0.7679, 0.0667, 0.0155], ["Dy", 0.0425, 0.0861, 0.4485], ["O", 0.629, 0.1015, 0.3293], ["Zr", 0.5653, 0.2692, 0.2519], ["O", 0.5916, 0.6638, 0.1094], ["Zr", 0.6624, 0.477, 0.5917], ["O", 0.1121, 0.2701, 0.3672], ["Zr", 0.7661, 0.2495, 0.9821], ["Zr", 0.452, 0.1028, 0.4631], ["O", 0.0909, 0.9212, 0.5796], ["Zr", 0.2476, 0.6902, 0.2883], ["O", 0.6514, 0.5242, 0.7723], ["O", 0.4822, 0.5902, 0.5992], ["Zr", 0.085, 0.5599, 0.741], ["O", 0.7464, 0.3186, 0.6348], ["O", 0.4069, 0.781, 0.2035], ["O", 0.0739, 0.8623, 0.9513], ["O", 0.6342, 0.7704, 0.658], ["Zr", 0.8309, 0.4168, 0.2367], ["O", 0.1074, 0.0072, 0.2912], ["Zr", 0.0726, 0.3903, 0.5069], ["O", 0.1681, 0.5771, 0.1702], ["Zr", 0.2469, 0.1999, 0.7073], ["O", 0.2337, 0.0185, 0.8054], ["O", 0.3868, 0.559, 0.3027], ["Zr", 0.7392, 0.6947, 0.7922], ["Dy", 0.9049, 0.6516, 0.4168], ["O", 0.3784, 0.8347, 0.6896], ["Dy", 0.3902, 0.2772, 0.9842], ["Zr", 0.7609, 0.1923, 0.4722], ["Zr", 0.7679, 0.0446, 0.2047], ["Zr", 0.7722, 0.9902, 0.8447], ["O", 0.2379, 0.3255, 0.5782], ["Zr", 0.5903, 0.2226, 0.7354], ["O", 0.9032, 0.598, 0.7989], ["O", 0.8329, 0.852, 0.7282], ["Zr", 0.1328, 0.6982, 0.0176], ["Zr", 0.5586, 0.5833, 0.2849], ["Zr", 0.139, 0.4066, 0.2448], ["Zr", 0.0798, 0.9358, 0.7755], ["O", 0.0528, 0.1141, 0.0549], ["O", 0.7358, 0.8329, 0.9387], ["O", 0.9436, 0.6659, 0.0701], ["O", 0.5953, 0.1714, 0.5588], ["O", 0.6043, 0.0194, 0.7593], ["O", 0.2129, 0.2726, 0.8722], ["O", 0.4341, 0.4613, 0.9389], ["O", 0.4893, 0.1911, 0.123], ["O", 0.0523, 0.59, 0.5619], ["O", 0.0241, 0.3866, 0.6914], ["O", 0.8875, 0.8993, 0.1595], ["O", 0.6096, 0.3133, 0.9214], ["O", 0.2265, 0.3171, 0.1116], ["O", 0.5723, 0.4713, 0.4266], ["Zr", 0.6074, 0.505, 0.9897], ["O", 0.8223, 0.0663, 0.5986], ["O", 0.9439, 0.0526, 0.8172], ["O", 0.7584, 0.1789, 0.8087], ["O", 0.2002, 0.4877, 0.4004], ["O", 0.8657, 0.0915, 0.3495], ["O", 0.5589, 0.933, 0.4925], ["O", 0.7754, 0.5944, 0.2548], ["O", 0.9904, 0.3865, 0.1254], ["O", 0.7523, 0.2338, 0.1675], ["O", 0.9669, 0.463, 0.3499], ["O", 0.5765, 0.4327, 0.1652], ["O", 0.4472, 0.9239, 0.9517], ["O", 0.3549, 0.0852, 0.6092], ["O", 0.4893, 0.3752, 0.6805], ["Zr", 0.4173, 0.9796, 0.7874], ["Zr", 0.4333, 0.5397, 0.773], ["O", 0.4346, 0.2675, 0.3827], ["O", 0.6597, 0.8923, 0.1841], ["O", 0.4248, 0.1731, 0.8143], ["O", 0.1119, 0.7467, 0.7372], ["Zr", 0.1555, 0.7596, 0.552], ["O", 0.0914, 0.7339, 0.3841], ["Zr", 0.7399, 0.9012, 0.5705], ["Zr", 0.92, 0.2257, 0.7093], ["Zr", 0.0621, 0.952, 0.1378], ["Dy", 0.3779, 0.4397, 0.4821], ["O", 0.7762, 0.4259, 0.0495], ["O", 0.2662, 0.5425, 0.7152], ["O", 0.5631, 0.7332, 0.3882], ["O", 0.5323, 0.6681, 0.8813], ["Zr", 0.4783, 0.7663, 0.5598], ["O", 0.3006, 0.6916, 0.9597], ["O", 0.1748, 0.8064, 0.1581], ["Zr", 0.4478, 0.7627, 0.0173], ["Zr", 0.9129, 0.5197, 0.9636], ["O", 0.3907, 0.001, 0.3332]]}, "structure_after_r2scan": {"lattice_angstrom": [[11.115, 0.029, -0.099], [0.029, 11.087, 0.083], [-0.099, 0.083, 11.229]], "sites_fractional": [["O", 0.7523, 0.6179, 0.9659], ["O", 0.0929, 0.5278, 0.9281], ["O", 0.7911, 0.587, 0.556], ["Zr", 0.0889, 0.2754, 0.9988], ["O", 0.736, 0.3354, 0.3614], ["O", 0.827, 0.8314, 0.4491], ["Zr", 0.7749, 0.7514, 0.1006], ["O", 0.3147, 0.7423, 0.4636], ["O", 0.9256, 0.3178, 0.9003], ["Zr", 0.52, 0.8922, 0.2999], ["O", 0.9339, 0.2577, 0.5198], ["O", 0.0816, 0.1409, 0.6604], ["O", 0.7697, 0.0653, 0.0167], ["Dy", 0.0427, 0.087, 0.4472], ["O", 0.6267, 0.0993, 0.3295], ["Zr", 0.5642, 0.2677, 0.2513], ["O", 0.5909, 0.6627, 0.1085], ["Zr", 0.6634, 0.4812, 0.5938], ["O", 0.1137, 0.2687, 0.3689], ["Zr", 0.7667, 0.2485, 0.9824], ["Zr", 0.4509, 0.1038, 0.4636], ["O", 0.0916, 0.9206, 0.5769], ["Zr", 0.2468, 0.6886, 0.2896], ["O", 0.6522, 0.5266, 0.7729], ["O", 0.4825, 0.5904, 0.5977], ["Zr", 0.0829, 0.5588, 0.7419], ["O", 0.7471, 0.3194, 0.6339], ["O", 0.4092, 0.7819, 0.2037], ["O", 0.0706, 0.8607, 0.9483], ["O", 0.6367, 0.7685, 0.6567], ["Zr", 0.83, 0.4168, 0.2358], ["O", 0.1032, 0.0072, 0.2899], ["Zr", 0.0732, 0.3916, 0.5065], ["O", 0.1685, 0.5761, 0.1705], ["Zr", 0.2454, 0.1982, 0.7076], ["O", 0.2342, 0.0139, 0.8024], ["O", 0.3872, 0.5568, 0.3014], ["Zr", 0.7394, 0.6971, 0.7966], ["Dy", 0.905, 0.653, 0.4149], ["O", 0.3807, 0.8312, 0.6884], ["Dy", 0.3916, 0.2746, 0.9811], ["Zr", 0.7606, 0.1939, 0.4732], ["Zr", 0.7686, 0.0431, 0.2066], ["Zr", 0.7732, 0.9919, 0.847], ["O", 0.2386, 0.326, 0.5778], ["Zr", 0.5891, 0.2232, 0.7336], ["O", 0.9029, 0.5997, 0.8014], ["O", 0.8358, 0.8535, 0.7323], ["Zr", 0.1322, 0.6968, 0.0181], ["Zr", 0.5588, 0.5857, 0.2853], ["Zr", 0.1408, 0.4043, 0.2447], ["Zr", 0.077, 0.9343, 0.7723], ["O", 0.0533, 0.116, 0.0534], ["O", 0.7351, 0.833, 0.9392], ["O", 0.9443, 0.6642, 0.072], ["O", 0.5954, 0.1727, 0.5588], ["O", 0.6049, 0.018, 0.7589], ["O", 0.2127, 0.2693, 0.8715], ["O", 0.4334, 0.46, 0.9352], ["O", 0.4873, 0.1881, 0.1247], ["O", 0.0513, 0.5886, 0.5614], ["O", 0.0267, 0.3853, 0.691], ["O", 0.8878, 0.8976, 0.1613], ["O", 0.6069, 0.3103, 0.9233], ["O", 0.2287, 0.3184, 0.1112], ["O", 0.5751, 0.4744, 0.4285], ["Zr", 0.6054, 0.5047, 0.9914], ["O", 0.8222, 0.0676, 0.6014], ["O", 0.9446, 0.0556, 0.8183], ["O", 0.7577, 0.1811, 0.8099], ["O", 0.2002, 0.4897, 0.3995], ["O", 0.8637, 0.0908, 0.3536], ["O", 0.5594, 0.9342, 0.4931], ["O", 0.7752, 0.5972, 0.2537], ["O", 0.9905, 0.3857, 0.126], ["O", 0.7521, 0.2309, 0.1674], ["O", 0.9663, 0.4625, 0.3488], ["O", 0.5778, 0.4337, 0.1669], ["O", 0.4481, 0.9253, 0.9507], ["O", 0.3553, 0.0862, 0.6087], ["O", 0.4895, 0.3763, 0.6799], ["Zr", 0.4178, 0.9774, 0.7852], ["Zr", 0.434, 0.5431, 0.7713], ["O", 0.4348, 0.2703, 0.3814], ["O", 0.6592, 0.8918, 0.1846], ["O", 0.4246, 0.1717, 0.8128], ["O", 0.1091, 0.7461, 0.7348], ["Zr", 0.1562, 0.7578, 0.5517], ["O", 0.0916, 0.7343, 0.3839], ["Zr", 0.742, 0.9017, 0.5734], ["Zr", 0.9194, 0.2261, 0.7089], ["Zr", 0.0625, 0.9522, 0.1369], ["Dy", 0.3798, 0.44, 0.4817], ["O", 0.7752, 0.424, 0.0497], ["O", 0.2651, 0.5483, 0.7141], ["O", 0.563, 0.7345, 0.3886], ["O", 0.5301, 0.6681, 0.8825], ["Zr", 0.4787, 0.7677, 0.5574], ["O", 0.2995, 0.6933, 0.9617], ["O", 0.1757, 0.8064, 0.1575], ["Zr", 0.4475, 0.7637, 0.019], ["Zr", 0.9125, 0.5183, 0.9655], ["O", 0.388, 0.0018, 0.3359]]}, "run_times": ["r²SCAN and HSE06 on the channel's crystal in our DFT code (4 atoms): 11 s on 16 vCPUs (Intel Xeon).", "melt, quench and vibrations of the glass with PET-MAD, 6 runs (103 atoms): 957 to 1,817 s each on 4 vCPUs (AMD EPYC, Intel Xeon).", "r²SCAN relaxation of the glass in our DFT code, 6 runs (103 atoms): 109 to 394 s each on 16 vCPUs (AMD EPYC, Intel Xeon).", "levels of the glass in our DFT code, once with HSE06 and twice with dielectric-dependent PBE0, 6 runs (103 atoms): 258 to 409 s each on 16 vCPUs (AMD EPYC, Intel Xeon).", "melt and quench of the insulator on the channel with PET-MAD, 10 runs (283 atoms): 874 to 2,782 s each on 16 vCPUs (AMD EPYC, Intel Xeon).", "r²SCAN relaxation of the stack in our DFT code, 10 runs (373 atoms): 318 to 993 s each on 16 vCPUs (AMD EPYC, Intel Xeon)."]}